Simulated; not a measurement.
{"formula": "Ti3Nb2Ir", "space_group": "Cmmm", "property": "Bader charges", "method": {"name": "r²SCAN, with Bader's analysis of the density", "program": "our DFT code", "known_error": "In our tests on over 100 crystals, our DFT code's and VASP's mean charges of an element differed by 0.01 e in the median, and by about 0.3 e at most, in perchlorates, where our DFT code's match a calculation with all the electrons."}, "notes": ["Sites are numbered by element in the order of the structure's list, and are given only where an element's atoms differ by 0.05 e or more.", "A Bader charge is not an oxidation state: in a salt it's usually smaller, and in an alloy it also counts how the atoms share the space.", "Our own script averages the atoms' charges, and gives any maximum of the density on a bond between two like atoms of a non-metal or metalloid to those atoms.", "Electrons between the atoms, as in an electride, count as an atom's unless the density has a maximum there.", "The values leave out spin–orbit coupling."], "values": {"mean_charges_e": {"Ti": 1.09, "Nb": -0.53, "Ir": -2.2}, "charges_of_unlike_sites_e": {"Ti1": 1.01, "Ti2": 1.13, "Nb1": -0.74, "Nb2": -0.25, "Nb3": -0.57}, "mean_basin_volumes_Å3": {"Ti": 10.9, "Nb": 20.7, "Ir": 24.1}}, "structure": {"cell": {"a": 4.424, "b": 13.378, "c": 6.631}, "sites": [["Ti", "4k", 0, 0, 0.2695], ["Ti", "8n", 0, 0.3304, 0.2668], ["Nb", "2b", 0.5, 0, 0], ["Nb", "2c", 0.5, 0, 0.5], ["Nb", "4i", 0, 0.1661, 0], ["Ir", "4j", 0, 0.1676, 0.5]], "relaxed_in": "r²SCAN", "starting_structure": "a calculated one from the Alexandria database"}, "ground_state": {"method": "r²SCAN", "program": "our DFT code", "energy_above_hull_meV_per_atom": 49, "magnetic_order": "none"}, "run_times": {"this_property": ["Our DFT code, r²SCAN single point with Bader charges (12 atoms, 480 k-points): 19 s on 16 vCPUs (AMD EPYC)."]}}